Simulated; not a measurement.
{"formula": "Cu3Mn3S8", "space_group": "R-3m", "property": "plasma frequency and Fermi velocity", "method": {"name": "r²SCAN", "program": "The DFT code and BoltzTraP2 26.3.1", "known_error": "In our tests on 28 metals, its plasma frequencies missed the measured ones by 13% in the median and were mostly too high, most of all in the magnets Fe and FeSn, at 1.7 and 2.6 times the measured."}, "notes": ["BoltzTraP2 interpolated the bands from 111 irreducible k-points. The sums over the Fermi surface are at 300 K, without spin–orbit coupling. The plasma frequency is Drude's, unscreened. All electrons are taken to have one mean free path λ, which isn't calculated. Correlations that make electrons heavier are left out.", "These are the figures of the magnetic order that is given, and can change much with that order.", "The remaining notes are on the crystal's structure and ground state.", "Without a U, r²SCAN can turn an insulating sulfide or selenide with moments into a metal, as r²SCAN did GaV₄S₈ in our tests, though most such metals had no gap in HSE06 either.", "r²SCAN can give a metal moments that are too large, or that the real one lacks, and can choose the wrong order."], "values": {"plasma_frequency_eV": 1.98, "rms_fermi_velocity_1e5_m_per_s": 2.82, "resistivity_times_mean_free_path_1e-16_ohm_m2": 38.2, "lowest_plasma_frequency_eV": 1.94, "highest_plasma_frequency_eV": 2.05, "resistivity_times_mean_free_path_along_best_axis_1e-16_ohm_m2": 35.2, "resistivity_times_mean_free_path_along_worst_axis_1e-16_ohm_m2": 40.0, "spin_polarisation_of_current_percent": 72}, "structure": {"cell": {"a": 6.929, "c": 17.046}, "sites": [["Cu", "3a", 0, 0, 0], ["Cu", "6c", 0, 0, 0.3789], ["Mn", "9d", 0.5, 0, 0.5], ["S", "6c", 0, 0, 0.2442], ["S", "18h", 0.156, 0.844, 0.0879]], "relaxed_in": "r²SCAN", "starting_structure": "a calculated one from the Alexandria database"}, "ground_state": {"method": "r²SCAN", "program": "dft", "energy_above_hull_meV_per_atom": 23, "magnetic_order": "ferrimagnetic"}, "notes_on_the_results": {"notes": ["The plasma frequency is 1.94 eV in the ab plane and 2.05 along c, with a root mean square of 1.98.", "The resistivity times λ is 40.0 × 10⁻¹⁶ Ω m² in the ab plane and 35.2 along c, with a harmonic mean of 38.2.", "The mean plasma frequency is 1.84 eV for the majority spin and 0.74 eV for the minority spin, which add in squares. In these sums the two spins have 0.26 and 0.06 states per eV and atom, with root-mean-square velocities of 2.91 and 2.43 × 10⁵ m/s. With one relaxation time, the current's spin polarisation is 72%, in favour of the majority spin."]}, "run_times": {"this_property": ["r²SCAN single point with band energies, 3 runs (14 atoms, 392 k-points, spin-polarised): from 18 s (bands at 44 k-points) to 41 s (bands at 320 k-points) on 16 vCPUs, summing to 99 s.", "BoltzTraP2, band interpolation and Boltzmann transport, 2 runs (14 atoms): 5 s (14 bands, 44 irreducible k-points) and 6 s (15 bands, 111 irreducible k-points) on 4 vCPUs (AMD EPYC).", "Together these used 27 vCPU-minutes."]}}